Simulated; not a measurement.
{"series": "Responses to fields and strains: GaN with 8 Zn on cation sites and 8 Zr on cation sites, in a cell of 48 formula units, as a film", "what_changes": "the strain", "about": "These values are gathered from the members' own records, and the series may have further members that aren't given here. A pair of members is compared in the methods that have both. The methods disagree on it if two put it in opposite orders, each by more than any stated margin, and it's otherwise too close to tell if one is within that margin. Signs are counted likewise. A percentage is null where the mean size is within the margin. Agreement between methods doesn't show that they're right.", "quantities": [{"quantity": "the wurtzite phase's static permittivity along c", "methods_and_checks": ["DFT, for one domain at 0 K, from structures that the learned potential PET-MAD proposed. Each functional has its own relaxations. Against measurements, the static permittivity of stress-free cells in r²SCAN+rVV10 had errors of +0 to +1% (2 values) in GaN."], "members": [{"member": "-2%", "r²SCAN+rVV10": 13.44, "r²SCAN": 13.44, "PBEsol": 14.21, "LDA": 14.04}, {"member": "0%", "r²SCAN+rVV10": 14.94, "r²SCAN": 14.95, "PBEsol": 16.06, "LDA": 15.78}, {"member": "2%", "r²SCAN+rVV10": 16.46, "r²SCAN": 16.53, "PBEsol": 17.99, "LDA": 17.49}], "agreement": {"margin": 0.05, "all methods": {"on_each_member's_sign": {"agree": 3, "disagree": 0}, "on_each_pair's_order": {"agree": 3, "disagree": 0}}, "r²SCAN against r²SCAN+rVV10": {"on_each_member's_sign": {"agree": 3, "disagree": 0}, "on_each_pair's_order": {"agree": 3, "disagree": 0}, "mean_difference": 0.0267, "mean_absolute_difference_as_percent_of_the_mean_size": 0.2, "mean_absolute_difference_in_changes_between_members_as_percent_of_their_mean_size": 2.3}, "PBEsol against r²SCAN+rVV10": {"on_each_member's_sign": {"agree": 3, "disagree": 0}, "on_each_pair's_order": {"agree": 3, "disagree": 0}, "mean_difference": 1.14, "mean_absolute_difference_as_percent_of_the_mean_size": 7.6, "mean_absolute_difference_in_changes_between_members_as_percent_of_their_mean_size": 25.2}, "LDA against r²SCAN+rVV10": {"on_each_member's_sign": {"agree": 3, "disagree": 0}, "on_each_pair's_order": {"agree": 3, "disagree": 0}, "mean_difference": 0.823, "mean_absolute_difference_as_percent_of_the_mean_size": 5.5, "mean_absolute_difference_in_changes_between_members_as_percent_of_their_mean_size": 14.2}}}, {"quantity": "the wurtzite phase's e33, in C/m²", "methods_and_checks": ["DFT, for one domain at 0 K, from structures that the learned potential PET-MAD proposed. Each functional has its own relaxations. This quantity wasn't checked against measurements in GaN."], "members": [{"member": "-2%", "r²SCAN+rVV10": 1.22, "r²SCAN": 1.09, "PBEsol": 1.17, "LDA": 1.38}, {"member": "0%", "r²SCAN+rVV10": 1.78, "r²SCAN": 1.66, "PBEsol": 1.82, "LDA": 1.96}, {"member": "2%", "r²SCAN+rVV10": 2.26, "r²SCAN": 2.16, "PBEsol": 2.33, "LDA": 2.44}], "agreement": {"margin": 0.015, "all methods": {"on_each_member's_sign": {"agree": 3, "disagree": 0}, "on_each_pair's_order": {"agree": 3, "disagree": 0}}, "r²SCAN against r²SCAN+rVV10": {"on_each_member's_sign": {"agree": 3, "disagree": 0}, "on_each_pair's_order": {"agree": 3, "disagree": 0}, "mean_difference": -0.117, "mean_absolute_difference_as_percent_of_the_mean_size": 6.7, "mean_absolute_difference_in_changes_between_members_as_percent_of_their_mean_size": 2.9}, "PBEsol against r²SCAN+rVV10": {"on_each_member's_sign": {"agree": 3, "disagree": 0}, "on_each_pair's_order": {"agree": 3, "disagree": 0}, "mean_difference": 0.02, "mean_absolute_difference_as_percent_of_the_mean_size": 3.0, "mean_absolute_difference_in_changes_between_members_as_percent_of_their_mean_size": 11.5}, "LDA against r²SCAN+rVV10": {"on_each_member's_sign": {"agree": 3, "disagree": 0}, "on_each_pair's_order": {"agree": 3, "disagree": 0}, "mean_difference": 0.173, "mean_absolute_difference_as_percent_of_the_mean_size": 9.9, "mean_absolute_difference_in_changes_between_members_as_percent_of_their_mean_size": 1.9}}}, {"quantity": "the wurtzite phase's d33 with its plane clamped, in pm/V", "methods_and_checks": ["DFT, for one domain at 0 K, from structures that the learned potential PET-MAD proposed. Each functional has its own relaxations. This quantity wasn't checked against measurements in GaN."], "members": [{"member": "-2%", "r²SCAN+rVV10": 3.93, "r²SCAN": 3.52, "PBEsol": 3.99, "LDA": 4.45}, {"member": "0%", "r²SCAN+rVV10": 6.62, "r²SCAN": 6.24, "PBEsol": 7.24, "LDA": 7.27}, {"member": "2%", "r²SCAN+rVV10": 9.61, "r²SCAN": 9.24, "PBEsol": 10.67, "LDA": 10.41}], "agreement": {"margin": 0.05, "all methods": {"on_each_member's_sign": {"agree": 3, "disagree": 0}, "on_each_pair's_order": {"agree": 3, "disagree": 0}}, "r²SCAN against r²SCAN+rVV10": {"on_each_member's_sign": {"agree": 3, "disagree": 0}, "on_each_pair's_order": {"agree": 3, "disagree": 0}, "mean_difference": -0.387, "mean_absolute_difference_as_percent_of_the_mean_size": 5.8, "mean_absolute_difference_in_changes_between_members_as_percent_of_their_mean_size": 0.7}, "PBEsol against r²SCAN+rVV10": {"on_each_member's_sign": {"agree": 3, "disagree": 0}, "on_each_pair's_order": {"agree": 3, "disagree": 0}, "mean_difference": 0.58, "mean_absolute_difference_as_percent_of_the_mean_size": 8.6, "mean_absolute_difference_in_changes_between_members_as_percent_of_their_mean_size": 17.6}, "LDA against r²SCAN+rVV10": {"on_each_member's_sign": {"agree": 3, "disagree": 0}, "on_each_pair's_order": {"agree": 3, "disagree": 0}, "mean_difference": 0.657, "mean_absolute_difference_as_percent_of_the_mean_size": 9.8, "mean_absolute_difference_in_changes_between_members_as_percent_of_their_mean_size": 4.9}}}, {"quantity": "the wurtzite phase's thickness coupling kt², in %", "methods_and_checks": ["DFT, for one domain at 0 K, from structures that the learned potential PET-MAD proposed. Each functional has its own relaxations. This quantity wasn't checked against measurements in GaN."], "members": [{"member": "-2%", "r²SCAN+rVV10": 3.9, "r²SCAN": 3.1, "PBEsol": 3.6, "LDA": 4.7}, {"member": "0%", "r²SCAN+rVV10": 8.2, "r²SCAN": 7.3, "PBEsol": 8.5, "LDA": 9.2}, {"member": "2%", "r²SCAN+rVV10": 12.9, "r²SCAN": 12.0, "PBEsol": 13.5, "LDA": 14.1}], "agreement": {"margin": 0.15, "all methods": {"on_each_member's_sign": {"agree": 3, "disagree": 0}, "on_each_pair's_order": {"agree": 3, "disagree": 0}}, "r²SCAN against r²SCAN+rVV10": {"on_each_member's_sign": {"agree": 3, "disagree": 0}, "on_each_pair's_order": {"agree": 3, "disagree": 0}, "mean_difference": -0.867, "mean_absolute_difference_as_percent_of_the_mean_size": 10.4, "mean_absolute_difference_in_changes_between_members_as_percent_of_their_mean_size": 1.1}, "PBEsol against r²SCAN+rVV10": {"on_each_member's_sign": {"agree": 3, "disagree": 0}, "on_each_pair's_order": {"agree": 3, "disagree": 0}, "mean_difference": 0.2, "mean_absolute_difference_as_percent_of_the_mean_size": 4.8, "mean_absolute_difference_in_changes_between_members_as_percent_of_their_mean_size": 10.0}, "LDA against r²SCAN+rVV10": {"on_each_member's_sign": {"agree": 3, "disagree": 0}, "on_each_pair's_order": {"agree": 3, "disagree": 0}, "mean_difference": 1.0, "mean_absolute_difference_as_percent_of_the_mean_size": 12.0, "mean_absolute_difference_in_changes_between_members_as_percent_of_their_mean_size": 4.4}}}, {"quantity": "the wurtzite phase's C33, in GPa", "methods_and_checks": ["DFT, for one domain at 0 K, from structures that the learned potential PET-MAD proposed. Each functional has its own relaxations. Against measurements, the stiffness of stress-free cells in r²SCAN+rVV10 had errors of −2 to +5% (5 values) in GaN."], "members": [{"member": "-2%", "r²SCAN+rVV10": 310.0, "r²SCAN": 309.0, "PBEsol": 294.0, "LDA": 310.0}, {"member": "0%", "r²SCAN+rVV10": 269.0, "r²SCAN": 267.0, "PBEsol": 251.0, "LDA": 269.0}, {"member": "2%", "r²SCAN+rVV10": 235.0, "r²SCAN": 233.0, "PBEsol": 219.0, "LDA": 234.0}], "agreement": {"margin": 1.5, "all methods": {"on_each_member's_sign": {"agree": 3, "disagree": 0}, "on_each_pair's_order": {"agree": 3, "disagree": 0}}, "r²SCAN against r²SCAN+rVV10": {"on_each_member's_sign": {"agree": 3, "disagree": 0}, "on_each_pair's_order": {"agree": 3, "disagree": 0}, "mean_difference": -1.67, "mean_absolute_difference_as_percent_of_the_mean_size": 0.6, "mean_absolute_difference_in_changes_between_members_as_percent_of_their_mean_size": 1.3}, "PBEsol against r²SCAN+rVV10": {"on_each_member's_sign": {"agree": 3, "disagree": 0}, "on_each_pair's_order": {"agree": 3, "disagree": 0}, "mean_difference": -16.7, "mean_absolute_difference_as_percent_of_the_mean_size": 6.1, "mean_absolute_difference_in_changes_between_members_as_percent_of_their_mean_size": 2.7}, "LDA against r²SCAN+rVV10": {"on_each_member's_sign": {"agree": 3, "disagree": 0}, "on_each_pair's_order": {"agree": 3, "disagree": 0}, "mean_difference": -0.333, "mean_absolute_difference_as_percent_of_the_mean_size": 0.1, "mean_absolute_difference_in_changes_between_members_as_percent_of_their_mean_size": 1.3}}}]}